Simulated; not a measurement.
{"formula": "PbBr2", "space_group": "Pnma", "property": "relaxed structure and ground state", "method": {"name": "revPBE+D3", "program": "dft", "in_general": "The crystal is relaxed with density functional theory in a plane-wave PAW code, using revPBE+D3, with spin. That is revPBE, a GGA functional, with the D3(BJ) correction for dispersion forces. DFT starts from a learned potential's guess (PET-MAD or PET-OMat) where that lies near the starting structure, and from the starting structure too where the guess goes far. A few collinear magnetic orders are tried wherever a moment survives, and the relaxation keeps the starting symmetry unless such an order lowers it. All this is at 0 K, for perfectly ordered crystals, without zero-point energy, spin–orbit coupling or a Hubbard U.", "caveats": ["Spin–orbit coupling, which is left out, may narrow this gap. In our tests on 186 insulators with lead, pooled over methods from PBE and r²SCAN to hybrids and G₀W₀, it took 0.3 eV off the gap in the median, and up to 1.4."]}, "structure": {"cell": {"a": 7.959, "b": 4.756, "c": 9.563}, "sites": [["Pb", "4c", 0.2339, 0.25, 0.0916], ["Br", "4c", 0.0169, 0.25, 0.8362], ["Br", "4c", 0.1423, 0.25, 0.4204]], "relaxed_in": "revPBE+D3", "starting_structure": "a measured one from the Crystallography Open Database", "before_relaxation": {"space_group": "Pnma", "cell": {"a": 8.068, "b": 4.767, "c": 9.466}, "sites": [["Pb", "4c", 0.235, 0.25, 0.087], ["Br", "4c", 0.02, 0.25, 0.83], ["Br", "4c", 0.14, 0.25, 0.43]]}}, "values": {"volume_Å3_per_atom": 30.17, "density_g_per_cm3": 6.73, "formation_energy_eV_per_atom": -0.944, "band_gap_eV": 3.21, "least_direct_gap_eV": 3.31, "magnetic_order": "none"}, "measured": ["Measured at an unlisted temperature: a = 8.068 Å, b = 4.767 Å and c = 9.466 Å (Wyckoff, Crystal Structures, volume 1, 1963; COD 9009196). The relaxed volume is 0.6% smaller. In the measured cell, the relaxed fractional coordinates put every atom within 0.10 Å of its measured place."], "notes_on_the_results": {"notes": ["Relaxed PbBr₂: space group Pnma, 12 atoms in the primitive cell, 30.17 Å³ per atom, 6.73 g/cm³", "Neighbours: Pb has 7 Br at 2.99 to 3.25 Å [2 more Br at 3.88 Å]. Br1 has 3 Pb (1 at 2.99 and 2 at 3.18 Å). Br2 has 4 Pb (2 at 3.05, 1 at 3.23 and 1 at 3.25 Å).", "Formation energy: −0.944 eV per atom, from fcc Pb (space group Fm-3m) and solid Br₂ (space group Cmce).", "Magnetism: no moments survive from a start with parallel spins.", "Band gap (revPBE+D3): 3.21 eV, indirect, from a point near k = (0.37, 0.46, 0.03) to a point near k = (0.35, 0, 0.41). The least direct gap is 3.31 eV, at a point near k = (0.33, 0.31, 0). Spin–orbit coupling, which is left out, may narrow this gap. In our tests on 186 insulators with lead, pooled over methods from PBE and r²SCAN to hybrids and G₀W₀, it took 0.3 eV off the gap in the median, and up to 1.4. Here k is in the reciprocal axes of the conventional cell."]}, "run_times": {"this_calculation": ["revPBE+D3 single point (12 atoms, 45 k-points, spin-polarised): 15 s on 4 vCPUs (AMD EPYC).", "revPBE+D3 relaxation (12 atoms, 45 k-points, 8 steps): 29 s on 4 vCPUs (AMD EPYC).", "revPBE+D3 relaxation (12 atoms, 108 k-points, 2 steps): 5 s on 16 vCPUs (AMD EPYC).", "revPBE+D3 single point with band energies, 6 runs (12 atoms, 45 k-points): from 4 s (bands at 10 k-points) to 13 s (bands at 56 k-points) on 4 vCPUs (AMD EPYC), summing to 49 s.", "s-dftd3, D3 dispersion energies at several volumes (12 atoms): 1 s on 4 vCPUs (AMD EPYC).", "Together these used 7.6 vCPU-minutes."]}}